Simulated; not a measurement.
{"step": "Si–H + H in a bond of the channel → bare Si + H₂, in a cell of charge −1", "site": "a dangling bond on Si, backed by three Si (a model of the Pb1 centre)", "place": "1.0 Å into the Si from interface 2, Si(001) under Si₄O₅N₂", "stack": "Si₄O₅N₂ on Si(001)", "series": ["H that takes the H off one passivated site (at H122, a dangling bond on Si, backed by three Si (a model of the Pb1 centre)) in a stack of Si₄O₅N₂ on Si(001), by that H", "the step X–H + H in a bond of the channel → bare X + H₂, in a cell of charge −1 (X is the site's own atom), at the dangling bonds in a stack of Si₄O₅N₂ on Si(001)"], "model": "The clean cell has 236 atoms and is 11.5 × 11.5 Å in the plane. It repeats 18 Å of Si and 11 Å of amorphous Si₄O₅N₂, with no vacuum. In the plane the Si has r²SCAN's lattice constant (a = 5.444 Å). The film is one small, fully bonded network of about 2.4 g/cm³, which stands in for the glass. The channel's atoms with one, two and three bonds to O or N number 4, 4 and 1 at interface 1, and 4, 5 and 3 at interface 2. The cell is one of 48 networks that were annealed by switching bonds under a model of springs, with six H atoms on chosen sorts of site. The learned potential PET-MAD relaxed the lowest, and r²SCAN chose among eight for a low energy, a clean gap, a small field in the channel and a usual density. The cell was aged until 47 anneals and pushes with PET-MAD proposed nothing that r²SCAN put 0.01 eV lower. r²SCAN then relaxed its atoms and its period. A real interface has many local structures, and this is only one.", "method": "Plane-wave PAW DFT in our DFT code, with waves that fade out about a cutoff of 510 eV and end at 561, the one k-point (¼, ¼, ¼) and 0.01 eV of Gaussian smearing. A model of springs sketched routes for this step, with its possible partners and the sides from which they meet. A learned potential followed those, and proposed 3 routes. The meta-GGA r²SCAN took a single point at each one's top, and relaxed the ends of each, with all atoms free in a fixed lattice. It ran a climbing-image nudged elastic band of five inner images on 1 of them. The screened hybrid HSE06 then relaxed that route's ends and band again. The values in the double range-separated hybrid HISS are single points on HSE06's structures. A charge's periodic images are removed by this study's own solution of Komsa and Pasquarello's model for layered dielectrics. A band edge is the bulk's in the same functional, lined up by the potential in its layer. Every functional's start, top and end were solved with a search for lower electronic states. This is one step at one site of one model, and another mechanism can be lower. The energies have no vibrations, tunnelling or temperature.", "known_errors": "Against 10 measured activation energies of H₂'s reaction with dangling bonds and of the H's loss, with zero-point terms, HSE06 was 0.35 eV off on average (16% of their size). That missed our marks, but beat predicting no change between like cases. The others' mean misses were: HISS 0.36 eV (17%), r²SCAN 0.39 eV (18%). At the Si and Ge of a channel, its barriers counted from H₂ in the gas were on average 0.33 eV too low (21%), and its energies to free an H atom 0.48 eV too high (18%). Some of the measured barriers count from H₂ dissolved in the oxide, which could move that first error by 0.1 eV (6%) either way. Those are all in Si, SiGe, SiC or SiO₂, and no other material's, passivant's or step's energy was checked. In 162 cases drawn at random, a wider search from another seed found a top over 0.1 eV lower in r²SCAN for 11, by up to 1.05 eV (65% of its barrier). In 124 cases, VASP's r²SCAN barrier on the same structures differed by 0.01 eV on average (0.9%). A site alone was relaxed once from the clean stack's structure, with no search for lower forms. ", "notes": ["In HSE06 and r²SCAN H238 starts on Si4 alone, and not midway in a bond."], "conventions": "The reaction energy is the end's less the start's. Each is this route's own local minimum, with the reactants or the products side by side, and their lowest form can lie well under it. Atoms keep their numbers in the clean stack, but for added ones and the site's own H, which follow those, and z runs across the layers. Each near atom is given in one periodic image, so a bond may cross the cell's edge. An IAO charge is an atom's charge in our DFT code's intrinsic atomic orbitals. This thin cell's gap is wider than the bulk's, so it can hold a carrier on atoms that it would leave in a thick layer.", "bonds_in_HSE06": {"broken": ["Si2–H237", "Si4–H238"], "formed": ["H237–H238"]}, "barrier_eV": {"HSE06": 1.41, "HISS": 1.68, "r²SCAN": 1.31}, "reverse_barrier_eV": {"HSE06": 0.52, "HISS": 0.64, "r²SCAN": 0.45}, "reaction_energy_eV": {"HSE06": 0.9, "HISS": 1.04, "r²SCAN": 0.85}, "eV over the neutral dangling bond alone, H₂ in the gas and an electron at the conduction edge of Si": {"start": {"HSE06": -0.43, "HISS": -0.56, "r²SCAN": -0.34}, "top": {"HSE06": 0.98, "HISS": 1.12, "r²SCAN": 0.97}, "end": {"HSE06": 0.47, "HISS": 0.48, "r²SCAN": 0.52}}, "agreement_of_the_functionals": {"spread_of_the_barrier": "0.37 eV, or 26% of HSE06's barrier", "all_give_the_reaction_energy_one_sign": true}, "paths": {"HSE06": {"distance_along_it_angstrom": [0.0, 0.9, 1.69, 2.41, 2.89, 3.44, 3.88], "uncorrected_energy_eV": [0.0, 0.14, 0.54, 1.42, 1.12, 0.94, 0.91], "lengths_angstrom": {"Si2–H237": [1.47, 1.47, 1.49, 1.79, 2.09, 2.32, 2.5], "Si4–H238": [1.48, 1.48, 1.49, 1.79, 2.18, 2.5, 2.62], "Si10–H238": [3.49, 3.14, 2.88, 2.76, 2.95, 3.28, 3.48], "H237–H238": [3.71, 2.75, 1.83, 0.97, 0.77, 0.75, 0.75]}}, "r²SCAN": {"distance_along_it_angstrom": [0.0, 0.66, 1.28, 1.83, 2.47, 3.12, 3.88], "uncorrected_energy_eV": [0.0, 0.07, 0.25, 0.61, 1.31, 0.98, 0.87], "lengths_angstrom": {"Si2–H237": [1.47, 1.47, 1.47, 1.5, 1.8, 2.18, 2.48], "Si4–H238": [1.48, 1.48, 1.49, 1.5, 1.8, 2.35, 2.64], "Si10–H238": [3.5, 3.25, 3.0, 2.84, 2.75, 3.09, 3.46], "H237–H238": [3.7, 3.02, 2.37, 1.73, 0.96, 0.76, 0.75]}}}, "hydrogen's_vibrations_in_r²SCAN": {"moving_atoms_with_all_others_held": ["H237", "H238"], "harmonic_modes_per_cm": {"start": [501, 607, 723, 1077, 2141, 2272], "top": ["305i", 687, 834, 1079, 1260, 1511], "end": [350, 400, 494, 603, 636, 4253]}, "zero_point_energy_to_add_eV": {"barrier": {"H": -0.121, "D": -0.085}, "reverse_barrier": {"H": -0.085, "D": -0.06}, "reaction_energy": {"H": -0.036, "D": -0.026}}}, "rates": {"about": "Estimates as (kT/h) exp(−barrier/kT), with any zero-point term above, and with no entropy or tunnelling. They are for atoms that already lie as at that end, so the supply of a reactant isn't in them. A barrier under 0.15 eV has none, nor has a path with no top between its ends, or an end that is held or that lies over a dip. The isotope ratio is from the harmonic partition functions of the modes above. An error of 0.1 eV is a factor of 18 at 125 °C, and of 6 at 400 °C.", "forward at 125 °C": {"log10_per_second": {"HSE06": -3.4, "HISS": -6.8, "r²SCAN": -2.1}, "spread_in_decades": 4.7, "rate_over_that_with_D_for_every_moving_H": 3.2}, "forward at 400 °C": {"log10_per_second": {"HSE06": 3.5, "HISS": 1.5, "r²SCAN": 4.2}, "spread_in_decades": 2.7, "rate_over_that_with_D_for_every_moving_H": 2.1}, "reverse at 125 °C": {"log10_per_second": {"HSE06": 7.4, "HISS": 5.9, "r²SCAN": 8.3}, "spread_in_decades": 2.4, "rate_over_that_with_D_for_every_moving_H": 3.3}, "reverse at 400 °C": {"log10_per_second": {"HSE06": 9.9, "HISS": 9.0, "r²SCAN": 10.4}, "spread_in_decades": 1.4, "rate_over_that_with_D_for_every_moving_H": 2.5}}, "electrons_in_HSE06": {"gap of Si, eV": 1.13, "start": {"iao_charges": {"H237": -0.08, "H238": -0.14, "Si2": 0.03, "Si4": 0.83, "Si10": -0.05}}, "top": {"iao_charges": {"H237": 0.04, "H238": -0.12, "Si2": -0.23, "Si4": 0.98, "Si10": -0.1}, "localised orbitals over the valence edge of Si": [{"eV": 0.49, "spin": "both", "filling": 1.0, "largest_shares": {"Si2": 0.24, "H238": 0.13, "H237": 0.1, "Si10": 0.07}}]}, "end": {"iao_charges": {"H237": 0.0, "H238": 0.0, "Si2": -0.35, "Si4": 1.04, "Si10": -0.07}, "localised orbitals over the valence edge of Si": [{"eV": 0.8, "spin": "both", "filling": 1.0, "largest_shares": {"Si2": 0.4, "Si3": 0.06}}]}}, "ends_in_HSE06": {"start": [{"atom": "H237", "bonds_angstrom": {"Si2": 1.472}}, {"atom": "H238", "bonds_angstrom": {"Si4": 1.482}}, {"atom": "Si2", "bonds_angstrom": {"H237": 1.472, "Si10": 2.322, "Si3": 2.329, "Si11": 2.333}, "bond_angles_degrees": [100.6, 104.9, 106.8, 109.1, 114.2, 119.2]}, {"atom": "Si4", "bonds_angstrom": {"H238": 1.482, "O230": 1.758, "O219": 1.782, "Si10": 2.354, "Si13": 2.358}}, {"atom": "Si10", "bonds_angstrom": {"Si2": 2.322, "Si22": 2.34, "Si19": 2.346, "Si4": 2.354}, "bond_angles_degrees": [99.6, 109.8, 110.1, 110.5, 111.5, 114.9]}], "end": [{"atom": "H237", "bonds_angstrom": {"H238": 0.747}}, {"atom": "H238", "bonds_angstrom": {"H237": 0.747}}, {"atom": "Si2", "bonds_angstrom": {"Si3": 2.315, "Si10": 2.345, "Si11": 2.347}, "bond_angles_degrees": [98.5, 98.8, 105.3]}, {"atom": "Si4", "bonds_angstrom": {"O230": 1.673, "O219": 1.675, "Si13": 2.311, "Si10": 2.313}, "bond_angles_degrees": [97.9, 102.3, 104.4, 106.9, 123.4, 123.7]}, {"atom": "Si10", "bonds_angstrom": {"Si4": 2.313, "Si22": 2.32, "Si19": 2.338, "Si2": 2.345}, "bond_angles_degrees": [101.3, 101.3, 110.2, 110.6, 112.4, 119.0]}]}, "near_atoms_in_HSE06_angstrom": {"start": {"H238": [-0.05, 1.5, -0.46], "H237": [0.07, -2.18, -0.04], "Si4": [0.07, 1.48, 1.02], "O219": [-1.71, 1.51, 1.15], "O230": [1.82, 1.42, 0.87], "Si2": [0.55, -2.31, 1.35], "O195": [1.8, 0.04, -1.86], "Si10": [0.06, -0.35, 2.5], "O214": [-1.83, -1.42, -1.8], "Si166": [1.03, -0.82, -2.98], "O208": [0.62, -2.25, -2.33], "N138": [-0.29, 0.16, -3.41], "O232": [3.21, -1.43, -0.27], "O233": [-2.4, -2.55, 0.5], "Si9": [-3.28, 1.57, 0.95], "Si5": [3.41, 1.37, 1.02], "Si164": [-1.81, -0.57, -3.16], "Si3": [2.85, -2.33, 1.01], "Si172": [-2.28, -2.82, -1.1], "O226": [-3.61, 1.69, -0.65], "Si13": [0.1, 3.4, 2.39], "Si19": [-1.93, -0.4, 3.74], "Si22": [1.89, -0.29, 3.95], "N133": [-1.2, -4.08, -1.53], "Si159": [0.15, -3.78, -2.56], "Si11": [0.07, -4.36, 2.34], "O121": [3.44, -3.84, 0.92]}, "top, those over 0.1 Å from the start": {"H238": [0.0, 0.0, 0.0], "H237": [0.01, -0.96, 0.1], "Si4": [0.09, 1.29, 1.24], "O219": [-1.5, 1.6, 0.71], "O230": [1.67, 1.51, 0.67], "Si2": [0.44, -2.27, 1.24], "Si10": [0.09, -0.5, 2.71], "Si9": [-3.11, 1.59, 0.86], "Si5": [3.28, 1.4, 0.96], "Si22": [1.94, -0.28, 4.06]}, "end, those over 0.1 Å from the start": {"H238": [-0.3, 0.22, -0.76], "H237": [-0.28, -0.44, -0.42], "Si4": [0.1, 1.48, 1.5], "O219": [-1.39, 1.64, 0.75], "O230": [1.56, 1.51, 0.67], "Si2": [0.4, -2.31, 1.09], "Si10": [0.1, -0.55, 2.6], "O214": [-1.9, -1.5, -1.94], "Si9": [-3.02, 1.59, 0.87], "Si5": [3.2, 1.4, 0.96], "Si3": [2.72, -2.31, 1.0], "O226": [-3.51, 1.67, -0.68], "Si13": [0.12, 3.52, 2.58], "Si11": [0.11, -4.27, 2.35]}}, "run_times": ["r²SCAN relaxation in our DFT code (236 atoms): 60 s on 16 vCPUs (AMD EPYC).", "r²SCAN single point with a search for lower states in our DFT code, 5 runs (235 to 237 atoms): 93 to 206 s each on 16 vCPUs (AMD EPYC, Intel Xeon).", "sketches of the reaction's routes from a model of springs: 5 s on 2 vCPUs (AMD EPYC).", "searches for saddles and their ends with a learned potential, and not DFT (237 atoms): 85 s on one shared H100.", "r²SCAN single point in our DFT code, 3 runs (237 atoms): 29 to 30 s each on 16 vCPUs (AMD EPYC).", "r²SCAN relaxation of a reaction's end in our DFT code, 7 runs (235 to 237 atoms): 58 to 206 s each on 16 vCPUs (AMD EPYC, Intel Xeon).", "r²SCAN elastic band in our DFT code (237 atoms): 682 s on 16 vCPUs (Intel Xeon).", "HSE06 relaxation in our DFT code (236 atoms): 245 s on 16 vCPUs (AMD EPYC).", "HSE06 single point with a search for lower states in our DFT code, 2 runs (235 to 236 atoms): 26 to 29 s each on one H200.", "HSE06 relaxation of a reaction's end in our DFT code, 2 runs (237 atoms): 174 to 203 s each on 16 vCPUs (AMD EPYC).", "HSE06 elastic band in our DFT code (237 atoms): 1,380 s on 32 vCPUs (AMD EPYC).", "HSE06 single point with a search for lower states in our DFT code, 3 runs (237 atoms): 622 to 996 s each on 32 vCPUs (AMD EPYC 9755, Intel Xeon).", "HSE06 relaxation of a reaction's end in our DFT code (235 atoms): 20 s on one H200.", "HISS single point with a search for lower states in our DFT code, 3 runs (237 atoms): 522 to 829 s each on 32 vCPUs (AMD EPYC).", "HISS single point with a search for lower states in our DFT code, 2 runs (235 to 236 atoms): 48 to 52 s each on one H200.", "r²SCAN displacements of hydrogen in our DFT code, 3 runs (237 atoms): 248 to 594 s each on 16 vCPUs (AMD EPYC, Intel Xeon)."]}